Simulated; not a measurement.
{"formula": "SiO2", "space_group": "R-3", "property": "electric field gradients and quadrupole couplings", "method": {"name": "r²SCAN", "program": "dft", "known_error": "In our tests on 74 crystals, 83 quadrupole couplings of various elements lay typically 10% from the measured ones, and within 25% four times in five, though small ones can be far off."}, "notes": ["The gradients are for atoms at rest. Vzz is the tensor's principal value of largest size. A coupling is the size of eQVzz/h, for the isotope's tabulated quadrupole moment Q (Stone, IAEA, INDC(NDS)-0833, 2021). A site's number counts its element's sites in the structure's order.", "The remaining notes are on the crystal's structure and ground state.", "The gap in r²SCAN is typically 20 to 30% too narrow, by our tests."], "caution": "The crystal's structure or ground state is in some doubt; see the notes after the results.", "structure": {"cell": {"a": 12.51, "c": 7.118}, "sites": [["Si", "18f", 0.0186, 0.2512, 0.036], ["O", "18f", 0.022, 0.7268, 0.7597], ["O", "18f", 0.0946, 0.8673, 0.0637]], "relaxed_in": "r²SCAN", "starting_structure": "a calculated one from the Materials Project"}, "values": {"sites": {"Si": {"Vzz_1e21_V_per_m2": -0.75, "asymmetry": 0.27}, "O1": {"Vzz_1e21_V_per_m2": 9.37, "asymmetry": 0.13, "Vzz_axis": "at 15° to its shortest bond (to Si)", "isotope": "17O", "quadrupole_coupling_size_MHz": 5.8, "highest_NQR_line_MHz": 1.73}, "O2": {"Vzz_1e21_V_per_m2": 9.17, "asymmetry": 0.19, "Vzz_axis": "at 17° to its shortest bond (to Si)", "isotope": "17O", "quadrupole_coupling_size_MHz": 5.68, "highest_NQR_line_MHz": 1.69}}}, "ground_state": {"method": "r²SCAN", "program": "dft", "energy_above_hull_meV_per_atom": 16, "magnetic_order": "none"}, "notes_on_the_results": {"notes": ["By Löwdin's projections, O1's p orbital along the axis of Vzz holds 1.59 electrons, and the two across it 1.82 each on average; O2's p orbital along the axis of Vzz holds 1.59 electrons, and the two across it 1.82 each on average. These counts move charge from anions to cations, so they compare only between sites with like neighbours, and to about 0.03 electron. In our tests such counts followed large changes of a gradient, but not always those of about 10%.", "The remaining notes are on the crystal's structure and ground state.", "The crystal lies 16 meV per atom above another structure of this formula, a measured one (COD 9005017) in space group P3_221."]}, "run_times": {"this_property": ["r²SCAN single point with electric field gradients (18 atoms, 135 k-points): 14 s on 4 vCPUs (AMD EPYC).", "r²SCAN single point (18 atoms, 135 k-points): 22 s on 4 vCPUs (AMD EPYC).", "Together these used 2.4 vCPU-minutes."]}}